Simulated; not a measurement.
{"material": "amorphous Ta₀.₆Ti₀.₄O₂.₃ on 4H-SiC", "family": "amorphous insulators on GaN and silicon carbide", "design": {"channel": "4H-SiC", "host": "Ta", "guest": "Ti", "share": 0.4, "nitrogen": 0}, "what": "one cell of amorphous Ta₀.₆Ti₀.₄O₂.₃", "formula": "Ta18Ti12O69", "method": "Quenched from the melt with the learned potential PET-MAD, which also gave the vibrations, and relaxed with its cell in r²SCAN (our DFT code). The gap with vibrations is from one snapshot, so its difference from the gap at rest is noisy. A gap is at Γ. It passes over one filled level for every 20 anions, and up to as many empty ones that are spread over fewer than ten atoms. The optical permittivity is from r²SCAN in VASP.", "check_against_measurements": {"summary": "Barriers for holes were compared with 18 photoemission values from three groups, mostly of simple oxides on GaN. A change of insulator within one group's values was 0.63 eV off, against 1.03 eV for predicting no change, but among the metal oxides alone it was hardly better than predicting no change. Barriers for electrons failed the same check (1.6 eV off, no better than no change), and oxynitrides, the interface's own dipole and the other properties are unchecked.", "properties": {"barrier for holes": {"bar": "missed, with an error in a change of 0.63 eV, where 0.5 was allowed and predicting no change gives 1.03", "least_change_taken_as_resolved": "0.65 eV"}}, "failed": {"barrier for electrons": "an error in a change of 1.63 eV, against a bar of 0.50 and 1.60 for predicting no change"}}, "caveats": ["The hybrid's gaps of these glasses can miss those of real films by about 2 eV either way. Silica's is 9.9 eV against a measured 8.9 (Afanas'ev and Stesmans, 2000), and MgO's barriers on GaN are 2.3 eV for holes and 0.1 for electrons, against a measured 1.2 and 2.8 (Supardan and colleagues, 2019)."], "caution": "Some of these results are doubtful; see the notes after them.", "quench_ps": 13.8, "partly_crystallised": false, "density_g_cm3": 5.855, "optical_permittivity_zz": 4.376, "gap_ev": {"r2scan": 3.715, "hse06": 4.892, "dielectric_dependent_pbe0": 5.451, "dielectric_dependent_pbe0_with_vibrations": 5.053}, "cations": {"Ta": {"anions_around": 5.667, "median_bond_angstrom": 1.961}, "Ti": {"anions_around": 5.333, "median_bond_angstrom": 1.895}}, "largest_force_left_ev_angstrom": 0.042, "structure_from_learned_potential": {"lattice_angstrom": [[11.221, 0.0, 0.0], [0.0, 11.221, 0.0], [0.0, 0.0, 11.221]], "sites_fractional": [["O", 0.8822, 0.8917, 0.5647], ["O", 0.4824, 0.0067, 0.7785], ["O", 0.0981, 0.3114, 0.2208], ["Ta", 0.8581, 0.7382, 0.4518], ["Ta", 0.941, 0.0158, 0.4295], ["O", 0.636, 0.3551, 0.0132], ["Ti", 0.4544, 0.5895, 0.2185], ["Ta", 0.7224, 0.8382, 0.6787], ["O", 0.1037, 0.8064, 0.7489], ["O", 0.8303, 0.6615, 0.6247], ["Ti", 0.1975, 0.6778, 0.8204], ["O", 0.2144, 0.3715, 0.7697], ["O", 0.7909, 0.6472, 0.3342], ["Ta", 0.0851, 0.749, 0.1144], ["O", 0.8322, 0.1266, 0.4785], ["O", 0.6909, 0.9143, 0.1239], ["O", 0.2007, 0.8573, 0.1615], ["O", 0.3937, 0.2187, 0.8608], ["O", 0.7532, 0.4118, 0.6726], ["O", 0.4705, 0.9221, 0.2438], ["Ta", 0.1431, 0.4676, 0.6399], ["Ti", 0.154, 0.6352, 0.3819], ["O", 0.4221, 0.8765, 0.4856], ["O", 0.6909, 0.006, 0.6995], ["O", 0.2215, 0.1072, 0.1524], ["O", 0.0433, 0.5346, 0.7858], ["O", 0.3234, 0.5736, 0.3335], ["O", 0.2393, 0.5385, 0.9226], ["Ta", 0.3065, 0.1746, 0.0034], ["O", 0.8923, 0.0357, 0.0152], ["Ti", 0.1738, 0.1935, 0.287], ["O", 0.3465, 0.7187, 0.8592], ["Ta", 0.9156, 0.1744, 0.9071], ["O", 0.842, 0.0719, 0.2636], ["Ta", 0.4094, 0.5817, 0.9509], ["Ti", 0.9655, 0.382, 0.1489], ["Ti", 0.6345, 0.3659, 0.5658], ["O", 0.2716, 0.9318, 0.6515], ["O", 0.6902, 0.3154, 0.2608], ["Ta", 0.3476, 0.4225, 0.4235], ["O", 0.5589, 0.2575, 0.7106], ["O", 0.4734, 0.4107, 0.3075], ["Ti", 0.562, 0.0156, 0.1058], ["Ti", 0.114, 0.4151, 0.9129], ["Ta", 0.7056, 0.5031, 0.0026], ["Ti", 0.3139, 0.9674, 0.2001], ["O", 0.1938, 0.2924, 0.9938], ["O", 0.6206, 0.5244, 0.1786], ["O", 0.106, 0.7217, 0.9582], ["O", 0.5961, 0.1341, 0.2058], ["O", 0.8622, 0.8479, 0.781], ["O", 0.532, 0.7025, 0.3162], ["O", 0.1704, 0.4906, 0.4585], ["O", 0.3945, 0.6803, 0.1016], ["O", 0.9992, 0.3062, 0.8474], ["O", 0.3305, 0.174, 0.6491], ["Ti", 0.2511, 0.92, 0.4876], ["Ta", 0.3262, 0.0484, 0.7534], ["O", 0.2203, 0.6116, 0.6641], ["O", 0.2792, 0.3722, 0.581], ["Ti", 0.5372, 0.3438, 0.1565], ["O", 0.0417, 0.4762, 0.0417], ["O", 0.8278, 0.5023, 0.1224], ["O", 0.6374, 0.0017, 0.3888], ["O", 0.899, 0.869, 0.3451], ["O", 0.81, 0.5236, 0.8712], ["O", 0.6314, 0.2337, 0.4757], ["O", 0.0082, 0.6698, 0.4597], ["O", 0.0542, 0.1131, 0.359], ["O", 0.2104, 0.782, 0.423], ["O", 0.6162, 0.7598, 0.7577], ["O", 0.5824, 0.6054, 0.9542], ["O", 0.0974, 0.6278, 0.2303], ["O", 0.4349, 0.4622, 0.8168], ["O", 0.9784, 0.4425, 0.5978], ["O", 0.9066, 0.2635, 0.0573], ["O", 0.6049, 0.0845, 0.9617], ["Ta", 0.3892, 0.3346, 0.7181], ["Ta", 0.9965, 0.9186, 0.7051], ["O", 0.2319, 0.0568, 0.8927], ["O", 0.6812, 0.7985, 0.503], ["O", 0.4291, 0.4669, 0.0855], ["O", 0.9374, 0.8171, 0.1205], ["Ta", 0.6147, 0.1193, 0.7983], ["O", 0.397, 0.0137, 0.0589], ["Ta", 0.5485, 0.8521, 0.3902], ["Ta", 0.7542, 0.4778, 0.2956], ["O", 0.2893, 0.2806, 0.3666], ["Ta", 0.8732, 0.5202, 0.7095], ["O", 0.9044, 0.4117, 0.3074], ["O", 0.4744, 0.4151, 0.562], ["O", 0.7715, 0.1915, 0.8325], ["O", 0.995, 0.0603, 0.7931], ["Ta", 0.7029, 0.1505, 0.3473], ["O", 0.6895, 0.4664, 0.4517], ["O", 0.076, 0.9754, 0.5427], ["O", 0.2723, 0.0184, 0.3564], ["Ti", 0.8445, 0.9546, 0.1414], ["O", 0.421, 0.2447, 0.1096]]}, "structure_after_r2scan": {"lattice_angstrom": [[11.534, -0.003, -0.357], [-0.003, 10.969, 0.246], [-0.357, 0.246, 11.08]], "sites_fractional": [["O", 0.9052, 0.8833, 0.5798], ["O", 0.4614, 0.0223, 0.739], ["O", 0.0804, 0.2801, 0.2193], ["Ta", 0.8805, 0.7298, 0.4704], ["Ta", 0.9439, 0.0247, 0.4527], ["O", 0.6275, 0.3583, 0.0134], ["Ti", 0.4557, 0.5777, 0.2231], ["Ta", 0.7406, 0.8117, 0.6858], ["O", 0.1171, 0.8465, 0.7634], ["O", 0.8473, 0.6511, 0.6372], ["Ti", 0.1833, 0.692, 0.818], ["O", 0.2028, 0.3774, 0.7565], ["O", 0.8053, 0.6418, 0.3489], ["Ta", 0.0836, 0.7533, 0.1095], ["O", 0.8353, 0.1442, 0.4757], ["O", 0.695, 0.9009, 0.1445], ["O", 0.2141, 0.8449, 0.1491], ["O", 0.3804, 0.2241, 0.8493], ["O", 0.7602, 0.3899, 0.6695], ["O", 0.4806, 0.9064, 0.2369], ["Ta", 0.1422, 0.487, 0.6342], ["Ti", 0.1588, 0.6272, 0.3772], ["O", 0.456, 0.8527, 0.494], ["O", 0.6842, 0.9819, 0.6925], ["O", 0.226, 0.0984, 0.1441], ["O", 0.0523, 0.5502, 0.7863], ["O", 0.3206, 0.5686, 0.3322], ["O", 0.2403, 0.5415, 0.9285], ["Ta", 0.2993, 0.1699, 0.9907], ["O", 0.8577, 0.0543, 0.0296], ["Ti", 0.1751, 0.1685, 0.2866], ["O", 0.3347, 0.7325, 0.859], ["Ta", 0.8947, 0.1901, 0.916], ["O", 0.845, 0.0828, 0.2713], ["Ta", 0.4076, 0.5966, 0.9508], ["Ti", 0.9612, 0.3853, 0.1556], ["Ti", 0.6367, 0.3458, 0.561], ["O", 0.2556, 0.9634, 0.6063], ["O", 0.6844, 0.3119, 0.262], ["Ta", 0.3433, 0.4133, 0.4237], ["O", 0.5558, 0.2561, 0.7164], ["O", 0.4613, 0.4018, 0.3043], ["Ti", 0.5657, 0.0001, 0.1042], ["Ti", 0.1164, 0.4284, 0.9127], ["Ta", 0.6979, 0.5099, 0.0007], ["Ti", 0.3263, 0.9564, 0.1863], ["O", 0.1756, 0.279, 0.9773], ["O", 0.6181, 0.5203, 0.1819], ["O", 0.0871, 0.7177, 0.9537], ["O", 0.598, 0.132, 0.1859], ["O", 0.8675, 0.8518, 0.8015], ["O", 0.5438, 0.6834, 0.3237], ["O", 0.1622, 0.4721, 0.4488], ["O", 0.3983, 0.6836, 0.1042], ["O", 0.9579, 0.3428, 0.8381], ["O", 0.3121, 0.2158, 0.6271], ["Ti", 0.3024, 0.9009, 0.4704], ["Ta", 0.3094, 0.0736, 0.7231], ["O", 0.1999, 0.6459, 0.661], ["O", 0.3114, 0.4602, 0.5944], ["Ti", 0.5343, 0.3383, 0.1516], ["O", 0.043, 0.4709, 0.0431], ["O", 0.8215, 0.5162, 0.1246], ["O", 0.647, 0.9922, 0.3786], ["O", 0.8998, 0.8739, 0.363], ["O", 0.7934, 0.5234, 0.87], ["O", 0.6287, 0.2103, 0.4785], ["O", 0.0277, 0.6637, 0.4678], ["O", 0.0762, 0.0687, 0.369], ["O", 0.2218, 0.7773, 0.4109], ["O", 0.6342, 0.7314, 0.756], ["O", 0.5754, 0.6198, 0.9588], ["O", 0.0883, 0.6232, 0.2275], ["O", 0.4339, 0.4745, 0.821], ["O", 0.9826, 0.4386, 0.6025], ["O", 0.8833, 0.2844, 0.0585], ["O", 0.6008, 0.0449, 0.9436], ["Ta", 0.4003, 0.3505, 0.7155], ["Ta", 0.9916, 0.9453, 0.7373], ["O", 0.2336, 0.0551, 0.8684], ["O", 0.701, 0.7885, 0.505], ["O", 0.4294, 0.4687, 0.0845], ["O", 0.9536, 0.8425, 0.1282], ["Ta", 0.6114, 0.0956, 0.784], ["O", 0.399, 0.0119, 0.0494], ["Ta", 0.5712, 0.8352, 0.3892], ["Ta", 0.7557, 0.4817, 0.298], ["O", 0.275, 0.269, 0.3754], ["Ta", 0.8831, 0.4823, 0.7275], ["O", 0.8997, 0.4034, 0.31], ["O", 0.48, 0.3888, 0.548], ["O", 0.759, 0.1833, 0.8248], ["O", 0.9923, 0.0762, 0.8452], ["Ta", 0.7064, 0.1494, 0.3446], ["O", 0.6858, 0.4547, 0.4474], ["O", 0.0297, 0.0557, 0.6042], ["O", 0.3039, 0.0117, 0.3445], ["Ti", 0.8416, 0.9589, 0.1598], ["O", 0.4134, 0.2455, 0.0944]]}, "notes_on_the_results": {"known_limit": "Against 12 measured cases on GaN and SiC, ten of this method's conduction edges were within about 0.8 eV, as often high as low. MgO's was about 3 eV too low, and that of an oxide of Al and Ti 1.5 eV too high. So a change in the barrier for electrons between insulators was no better than predicting none. "}, "run_times": ["r²SCAN and HSE06 on the channel's crystal in our DFT code (8 atoms): 8 s on 16 vCPUs (Intel Xeon).", "melt, quench and vibrations of the glass with PET-MAD, 6 runs (99 atoms): 1,526 to 2,087 s each on 4 vCPUs (AMD EPYC).", "r²SCAN relaxation of the glass in our DFT code, 6 runs (99 atoms): 142 to 1,364 s each on 16 vCPUs (AMD EPYC, Intel Xeon).", "levels of the glass in our DFT code, once with HSE06 and twice with dielectric-dependent PBE0, 6 runs (99 atoms): 264 to 452 s each on 16 vCPUs (AMD EPYC, Intel Xeon).", "melt and quench of the insulator on the channel with PET-MAD, 10 runs (279 atoms): 849 to 2,182 s each on 16 vCPUs (AMD EPYC, Intel Xeon).", "r²SCAN relaxation of the stack in our DFT code, 10 runs (375 atoms): 175 to 497 s each on 16 vCPUs (AMD EPYC, Intel Xeon)."]}